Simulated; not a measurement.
{"material": "amorphous As₂₈Ge₂₀Se₂₈Te₂₄", "family": "selector and phase-change alloys", "design": {"base": "Se", "second": "Te", "second_percent": 24, "third": "Ge", "third_percent": 20, "fourth": "As", "fourth_percent": 28}, "nominal_atomic_percent": {"As": 28.0, "Ge": 20.0, "Se": 28.0, "Te": 24.0}, "method": "One cell of this glass, which learned potentials quenched from the melt and DFT then relaxed. One cell's values scatter about the glass's. The melts were cooled under a load, which was chosen to bring six trial glasses near their measured densities. So fast a quench leaves more disorder than a real glass has, and the composition may really crystallise or unmix. VASP then calculated the cells in r²SCAN+rVV10 at one k-point, without spin. A cell counts as relaxed if no force is over 0.15 eV/Å. A learned potential proposes how the ions follow a strain or a field, and directions in which it slides are pinned. That can leave one cell's modulus a fifth too high. The moduli are Voigt's averages, an upper bound. Neighbours are counted within 0.4 Å of the sum of their covalent radii but not across four-membered rings, and their means are over the atoms. The mean bond length averages each kind of bond's median. The formation energy is from the elements' crystals and molecules, whose runs had their own cutoff and k-meshes, with no correction. The electrons' responses are plain r²SCAN's. The spectrum is of independent electrons on a finer mesh, with the empty bands raised by HSE06's shift. Tauc's line is fitted where α is 100,000 to 400,000 per cm. The index is at 1550 nm, from that spectrum alone. The index leaves out the defects' absorption, below the Tauc gap or under 0.25 eV in r²SCAN. A nearly gapless cell's index can be a fifth from the others'.", "check_against_measurements": {"summary": "Against measurements on chalcogenide films and glasses, this method's mean error, and its root-mean-square error in a change, were: density 3% low and 4% (32 cases, and 1 with no value); Young's modulus 14% low and 20% (32 cases); index 7% high and 11% (18 cases); dielectric constant κ 4% high and 24% (8 cases, and 2 with no value); Tauc gap 22% low and 29% (27 cases). Over amorphous materials of all sorts, they were 1% high and 2% for 50 bond lengths, and 1% high and 13% for 53 coordination numbers. Between like materials the Tauc gap did no better than predicting no change. There were too few cases to judge dielectric constant κ. No formation energy or thermal conductivity was compared.", "properties": {"density": {"bar": "met", "least_change_taken_as_resolved": "10%"}, "Young's modulus": {"bar": "missed, with an error in a change of 20%, against a bar of 13% and 44% for predicting no change", "least_change_taken_as_resolved": "22%"}, "refractive index": {"bar": "missed, with an error in a change of 11%, against a bar of 3.5% and 22% for predicting no change", "least_change_taken_as_resolved": "13%"}, "mean bond length": {"bar": "missed, with an error in a change of 2.7% among films, against a bar of 2% and 22% for predicting no change", "least_change_taken_as_resolved": "4%"}, "mean coordination number": {"bar": "missed, with an error in a change of 13% (15% among films), against a bar of 10% and 69% for predicting no change", "least_change_taken_as_resolved": "17%"}}, "failed": {"Tauc gap, between like materials": "an error in a change of 29%, against a bar of 9% and 24% for predicting no change"}}, "atoms_in_the_cell": {"As": 28, "Ge": 20, "Se": 28, "Te": 24}, "density_g_per_cm3": 4.792, "youngs_modulus_gpa": 19.089, "mean_coordination": 2.7, "mean_bond_length_angstrom": 2.512, "formation_energy_ev_per_atom": -0.014, "bulk_modulus_gpa": 15.39, "shear_modulus_gpa": 7.38, "failures": [], "structure_from_the_learned_potential": {"cubic_cell_side_angstrom": 14.406, "positions_angstrom": {"As": [[10.702, 7.19, 1.693], [13.698, 13.163, 0.86], [13.468, 3.588, 12.376], [14.177, 6.519, 1.979], [4.886, 13.148, 3.659], [5.207, 10.274, 5.596], [4.457, 8.055, 12.661], [1.744, 9.65, 7.143], [5.768, 12.294, 7.081], [12.78, 8.546, 1.807], [2.15, 8.409, 11.682], [9.893, 1.054, 7.078], [9.805, 7.867, 13.881], [8.825, 4.784, 12.627], [7.966, 11.966, 5.908], [5.043, 10.373, 2.002], [7.819, 1.086, 3.647], [3.617, 6.629, 0.147], [12.005, 7.626, 5.269], [2.752, 10.369, 4.996], [8.285, 3.138, 4.934], [1.285, 7.523, 13.849], [0.508, 0.052, 6.963], [7.087, 9.338, 1.07], [7.37, 11.368, 14.043], [10.876, 6.22, 12.366], [5.855, 0.519, 4.986], [3.957, 1.902, 7.559]], "Ge": [[3.672, 5.181, 10.525], [9.038, 14.077, 5.211], [4.335, 2.406, 0.655], [4.28, 4.249, 8.258], [9.7, 12.008, 2.371], [3.409, 8.565, 1.652], [8.098, 1.436, 10.143], [11.578, 4.064, 4.956], [14.299, 2.163, 14.208], [10.561, 9.283, 9.92], [0.884, 12.62, 8.539], [1.465, 0.083, 3.496], [6.273, 4.043, 3.845], [9.424, 11.978, 7.848], [10.577, 14.399, 14.208], [4.661, 1.888, 11.717], [8.227, 12.154, 9.976], [11.341, 2.33, 12.173], [5.276, 6.439, 6.275], [1.182, 0.555, 11.14]], "Se": [[0.102, 12.879, 10.753], [10.896, 13.099, 4.078], [7.591, 0.648, 7.998], [1.492, 0.535, 13.48], [5.476, 6.583, 11.091], [0.03, 2.543, 10.434], [12.907, 9.459, 4.043], [3.079, 5.536, 6.594], [9.942, 9.687, 7.681], [11.769, 0.018, 12.094], [9.418, 10.711, 11.462], [6.078, 6.39, 4.03], [6.397, 3.046, 10.614], [14.357, 12.667, 3.097], [1.576, 9.657, 0.525], [9.788, 2.853, 13.918], [6.485, 4.888, 7.646], [7.995, 6.237, 14.339], [3.437, 0.386, 10.257], [8.003, 13.956, 11.573], [12.662, 0.941, 1.224], [3.253, 3.69, 12.379], [6.024, 11.427, 9.379], [2.821, 11.218, 8.623], [1.72, 6.498, 10.3], [5.594, 0.833, 13.567], [6.415, 3.448, 1.569], [13.111, 7.903, 7.435]], "Te": [[12.797, 5.426, 8.117], [9.51, 6.937, 10.234], [4.221, 2.628, 4.837], [11.412, 11.713, 0.406], [0.269, 2.47, 3.729], [2.557, 7.888, 4.037], [12.269, 5.14, 0.83], [7.677, 13.322, 1.374], [11.431, 13.564, 8.096], [13.73, 5.653, 4.553], [13.864, 11.079, 6.968], [9.895, 3.92, 3.004], [1.406, 3.576, 1.371], [12.534, 1.833, 5.823], [2.698, 13.594, 5.604], [1.435, 2.427, 7.494], [5.54, 8.628, 7.575], [12.941, 9.102, 13.012], [8.86, 9.594, 2.99], [3.475, 14.295, 1.794], [10.218, 2.983, 9.94], [4.742, 11.412, 14.032], [13.138, 9.469, 10.324], [10.311, 5.147, 6.986]]}}, "structure_relaxed_by_dft": {"cubic_cell_side_angstrom": 14.514, "positions_angstrom": {"As": [[10.871, 7.157, 1.684], [13.849, 13.17, 0.938], [13.481, 3.358, 12.43], [14.356, 6.542, 2.045], [4.888, 13.393, 3.745], [5.291, 10.4, 5.487], [4.383, 8.155, 12.675], [1.816, 9.747, 7.021], [5.85, 12.409, 7.007], [12.905, 8.57, 1.819], [2.021, 8.444, 11.759], [10.075, 0.997, 7.186], [9.918, 7.841, 14.005], [8.852, 4.712, 12.845], [8.089, 12.054, 5.932], [5.027, 10.623, 1.798], [7.95, 1.137, 3.718], [3.604, 6.785, 0.104], [12.126, 7.633, 5.304], [2.844, 10.597, 4.905], [8.46, 3.163, 5.043], [1.188, 7.579, 13.956], [0.61, 0.08, 7.146], [7.05, 9.516, 0.858], [7.399, 11.609, 14.056], [10.886, 6.166, 12.416], [5.942, 0.639, 5.048], [4.068, 2.04, 7.483]], "Ge": [[3.636, 5.261, 10.47], [9.15, 14.19, 5.295], [4.519, 2.705, 0.795], [4.297, 4.388, 8.191], [9.691, 12.071, 2.444], [3.401, 8.781, 1.531], [8.034, 1.43, 10.212], [11.818, 4.079, 5.142], [14.402, 2.04, 14.322], [10.519, 9.308, 10.057], [0.965, 12.649, 8.637], [1.506, 0.099, 3.627], [6.517, 4.147, 3.903], [9.474, 12.015, 7.935], [10.667, 14.415, 0.032], [4.551, 1.912, 11.795], [8.213, 12.238, 10.019], [11.307, 2.158, 12.361], [5.344, 6.586, 6.201], [1.189, 0.309, 11.323]], "Se": [[0.127, 12.738, 10.86], [10.964, 13.193, 4.096], [7.743, 0.649, 8.022], [1.512, 0.429, 13.658], [5.43, 6.626, 11.187], [14.3, 2.109, 10.545], [12.908, 9.529, 4.045], [3.154, 5.656, 6.449], [9.935, 9.703, 7.796], [11.645, 14.344, 12.31], [9.34, 10.772, 11.552], [6.24, 6.497, 3.984], [6.249, 2.998, 10.522], [0.007, 12.715, 3.184], [1.531, 9.792, 0.368], [9.861, 2.818, 14.16], [6.524, 5.082, 7.651], [8.114, 6.227, 0.04], [3.473, 0.124, 10.57], [7.869, 14.047, 11.614], [12.837, 0.84, 1.307], [3.022, 3.69, 12.208], [6.009, 11.593, 9.329], [2.847, 11.16, 8.674], [1.698, 6.628, 10.229], [5.702, 1.2, 13.713], [6.745, 3.39, 1.665], [13.186, 8.019, 7.483]], "Te": [[12.933, 5.601, 8.389], [9.429, 6.981, 10.379], [4.38, 2.784, 4.774], [11.5, 11.757, 0.538], [0.248, 2.477, 3.79], [2.652, 8.105, 3.955], [12.496, 5.135, 0.892], [7.742, 13.473, 1.408], [11.52, 13.556, 8.203], [13.922, 5.752, 4.668], [14.104, 11.259, 6.891], [10.169, 3.852, 3.154], [1.309, 3.598, 1.295], [12.795, 1.853, 6.003], [2.817, 13.746, 5.766], [1.585, 2.47, 7.741], [5.526, 8.785, 7.503], [13.026, 9.268, 13.108], [8.766, 9.634, 2.843], [3.553, 0.052, 1.891], [10.196, 2.936, 10.148], [4.777, 11.621, 13.893], [13.098, 9.514, 10.395], [10.529, 5.206, 7.14]]}}, "run_times": ["melt and quench on a learned NEP in LAMMPS, and an anneal on PET-MAD-S 1.6, 6 runs (100 atoms): 939 to 1,205 s each on 4 vCPUs (AMD EPYC).", "r²SCAN+rVV10 relaxation in VASP, 6 runs (100 atoms): 367 to 1,612 s each on 16 vCPUs (AMD EPYC).", "r²SCAN response to a field in VASP, 3 runs (100 atoms): 1,968 to 2,941 s each on 16 vCPUs (AMD EPYC).", "r²SCAN+rVV10 force constants in VASP, 3 runs (100 atoms): 437 to 811 s each on 16 vCPUs (AMD EPYC).", "r²SCAN+rVV10 elastic constants in VASP, 6 runs (100 atoms): 683 to 1,095 s each on 16 vCPUs (AMD EPYC, Intel Xeon).", "HSE06 levels in VASP, 4 runs (100 atoms): 269 to 322 s each on 16 vCPUs (AMD EPYC).", "r²SCAN optical spectrum in VASP, 4 runs (100 atoms): 424 to 1,045 s each on 16 vCPUs (AMD EPYC).", "r²SCAN response to a field in VASP, with no result: 102 s on 16 vCPUs (AMD EPYC)."]}